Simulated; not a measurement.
{"formula": "Pd2Se3", "space_group": "Cmcm", "property": "surface energy and band edges", "of": {"face": "(0 1 0)", "termination": "2 Se, with Se at 0.57 Å beneath it as cut"}, "method": {"name": "r²SCAN+rVV10 on a slab, with HSE06 for the band edges that are marked so", "program": "dft", "known_error": "In our tests on ten faces, ionisation energies were on average 0.4 eV off in HSE06 and 0.8 in r²SCAN, and up to 1.1 and 1.7 too low (MgO), and seven faces' affinities 0.3 and 0.4 eV off on average, and up to 0.9 and 1.2; the surface energy is untested."}, "notes": ["Layers, chains or molecules can stay where the learned potential left them, with forces under the limit, so the outer atoms' moves are unsure.", "The cut breaks no bond between nearest neighbours.", "The slab is bare and stoichiometric. A learned potential (PET-OMat) chose its cut and starting positions, from which r²SCAN+rVV10 relaxed it, with its middle held. A reconstruction may have been missed."], "caution": "The crystal's structure or ground state is in some doubt; see the notes after the results.", "structure": {"cell": {"a": 6.091, "b": 12.762, "c": 5.851}, "sites": [["Pd", "8d", 0.25, 0.25, 0], ["Se", "4c", 0, 0.1435, 0.25], ["Se", "8g", 0.1949, 0.4011, 0.25]], "relaxed_in": "r²SCAN+rVV10", "starting_structure": "a calculated one from the Open Quantum Materials Database", "slab": {"atoms": 30, "thickness_A": 19.1, "surface_cell": {"a": 5.85, "b": 6.09, "gamma": 90.0}}}, "values": {"surface_energy_J_per_m2": 0.17, "cleavage_energy_meV_per_A2": 21.1, "ionisation_energy_eV": 4.96, "electron_affinity_eV": 4.65, "ionisation_energy_hse06_eV": 5.45, "electron_affinity_hse06_eV": 4.5, "gap_at_face_eV": 0.31, "tensile_surface_stress_averaged_over_directions_N_per_m": 0.1, "outer_atoms_move_out_from_slab_middle_A": {"Se": 0.01}}, "ground_state": {"method": "r²SCAN+rVV10", "program": "dft", "energy_above_hull_meV_per_atom": 27, "magnetic_order": "none"}, "notes_on_the_results": {"notes": ["The remaining notes are on the crystal's structure and ground state.", "In r²SCAN+rVV10, a gap as narrow as this crystal's is often half the real one, or less."]}, "run_times": {"this_property": ["The learned potential PET-OMat, first guess at the structure, which DFT may not use (10 atoms): 8 s on 4 vCPUs (Intel Xeon).", "The learned potential PET-OMat, screening and relaxations of candidate slabs (at most 128 atoms, 12 faces): 4.0 min on 16 vCPUs (AMD EPYC).", "r²SCAN+rVV10 relaxation in a fixed cell, 2 runs (16 k-points, cell with vacuum): 19 s (20 atoms, 4 steps) and 37 s (30 atoms, 2 steps) on 16 vCPUs (Intel Xeon).", "r²SCAN+rVV10 single point, 3 runs: from 44 s (20 atoms, 9 k-points, cell with vacuum) to 82 s (20 atoms, 25 k-points, cell with vacuum) on 4 vCPUs (Intel Xeon), summing to 3.0 min.", "r²SCAN+rVV10 single point (30 atoms, 25 k-points, cell with vacuum): 25 s on 16 vCPUs (Intel Xeon).", "r²SCAN+rVV10 single point with band energies (30 atoms, 25 k-points, bands at 22 k-points, cell with vacuum): 54 s on 16 vCPUs (Intel Xeon).", "r²SCAN+rVV10 single point with band energies (10 atoms, 90 k-points, bands at 1 k-point): 21 s on 4 vCPUs (Intel Xeon).", "HSE06 single point with band energies (10 atoms, 90 k-points, bands at 4 k-points): 58 s on 16 vCPUs (AMD EPYC).", "HSE06 single point (10 atoms, 90 k-points): 86 s on 16 vCPUs (AMD EPYC).", "HSE06 single point (20 atoms, 9 k-points, cell with vacuum): 56 s on 16 vCPUs (Intel Xeon).", "Together these used 2.8 vCPU-hours."]}}